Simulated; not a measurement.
{"formula": "CuVO3", "space_group": "R-3", "property": "shifts of the vibrations at Γ with pressure", "method": {"name": "harmonic modes at Γ, from force constants by perturbation theory in r²SCAN, in cells with 2% less and more volume, with the shape and atoms relaxed", "program": "The DFT code, with our own scripts for the modes and their slopes", "known_error": "In our tests on 14 insulators without moments, half of 62 measured slopes, all under 10 cm⁻¹ per GPa, were met within 0.4, and nine in ten within 1.1."}, "notes": ["A Grüneisen parameter is −d ln ν/d ln V, and a slope is that times the frequency over the bulk modulus, both at zero pressure and 0 K.", "In our tests, two codes' Grüneisen parameters differed by up to 0.15 for lines above 170 cm⁻¹, and mostly by up to 0.4 for those from 90 to 150, and none under 90 was compared. For a line near 90 cm⁻¹ that pressure softens fast, they were −5.9 and −4.4.", "Polar modes are taken at their transverse frequencies.", "The remaining notes are on the crystal's structure and ground state.", "r²SCAN puts Cu's and Ag's filled d levels too high, so such a compound's gap is typically 0.8 to 1.5 eV too narrow, and can close."], "values": {"highest_mode_slope_cm-1_per_GPa": 1.6, "highest_mode_gruneisen_parameter": 0.37, "least_gruneisen_parameter_of_modes_from_50_cm-1": 0.37, "modes": [{"frequency_cm-1": 122, "symmetry": "Ag", "allowed_in": "Raman", "gruneisen_parameter": 3.9, "slope_cm-1_per_GPa": 2.9, "kinetic_energy_and_motion": "Cu 98%"}, {"frequency_cm-1": 153, "symmetry": "Eg", "allowed_in": "Raman", "gruneisen_parameter": 3.3, "slope_cm-1_per_GPa": 3.1, "kinetic_energy_and_motion": "Cu 93%"}, {"frequency_cm-1": 169, "symmetry": "Au", "allowed_in": "infrared", "gruneisen_parameter": 4.2, "slope_cm-1_per_GPa": 4.4, "kinetic_energy_and_motion": "Cu 57%, O 32%"}, {"frequency_cm-1": 171, "symmetry": "Eu", "allowed_in": "infrared", "gruneisen_parameter": 3.37, "slope_cm-1_per_GPa": 3.5, "kinetic_energy_and_motion": "Cu 55%, V 24%, O 21%"}, {"frequency_cm-1": 237, "symmetry": "Eg", "allowed_in": "Raman", "gruneisen_parameter": 1.64, "slope_cm-1_per_GPa": 2.4, "kinetic_energy_and_motion": "O 74%, V 22%"}, {"frequency_cm-1": 250, "symmetry": "Eu", "allowed_in": "infrared", "gruneisen_parameter": 2.61, "slope_cm-1_per_GPa": 4.0, "kinetic_energy_and_motion": "O 75%, V 20%; stretches V–O"}, {"frequency_cm-1": 261, "symmetry": "Ag", "allowed_in": "Raman", "gruneisen_parameter": 0.5, "slope_cm-1_per_GPa": 0.8, "kinetic_energy_and_motion": "V 94%"}, {"frequency_cm-1": 310, "symmetry": "Eg", "allowed_in": "Raman", "gruneisen_parameter": 1.17, "slope_cm-1_per_GPa": 2.2, "kinetic_energy_and_motion": "O 62%, V 37%"}, {"frequency_cm-1": 359, "symmetry": "Au", "allowed_in": "infrared", "gruneisen_parameter": 1.18, "slope_cm-1_per_GPa": 2.6, "kinetic_energy_and_motion": "O 82%"}, {"frequency_cm-1": 382, "symmetry": "Ag", "allowed_in": "Raman", "gruneisen_parameter": 1.48, "slope_cm-1_per_GPa": 3.4, "kinetic_energy_and_motion": "O 97%"}, {"frequency_cm-1": 408, "symmetry": "Eu", "allowed_in": "infrared", "gruneisen_parameter": 1.13, "slope_cm-1_per_GPa": 2.8, "kinetic_energy_and_motion": "O 96%"}, {"frequency_cm-1": 465, "symmetry": "Ag", "allowed_in": "Raman", "gruneisen_parameter": 1.28, "slope_cm-1_per_GPa": 3.6, "kinetic_energy_and_motion": "O 99%; stretches V–O"}, {"frequency_cm-1": 467, "symmetry": "Eg", "allowed_in": "Raman", "gruneisen_parameter": 0.78, "slope_cm-1_per_GPa": 2.2, "kinetic_energy_and_motion": "O 82%, V 17%"}, {"frequency_cm-1": 506, "symmetry": "Au", "allowed_in": "infrared", "gruneisen_parameter": 1.22, "slope_cm-1_per_GPa": 3.8, "kinetic_energy_and_motion": "O 66%, V 33%; stretches V–O"}, {"frequency_cm-1": 581, "symmetry": "Eu", "allowed_in": "infrared", "gruneisen_parameter": 0.88, "slope_cm-1_per_GPa": 3.1, "kinetic_energy_and_motion": "O 79%, V 21%; stretches V–O"}, {"frequency_cm-1": 680, "symmetry": "Ag", "allowed_in": "Raman", "gruneisen_parameter": 0.62, "slope_cm-1_per_GPa": 2.6, "kinetic_energy_and_motion": "O 97%; stretches V–O"}, {"frequency_cm-1": 686, "symmetry": "Eg", "allowed_in": "Raman", "gruneisen_parameter": 0.85, "slope_cm-1_per_GPa": 3.5, "kinetic_energy_and_motion": "O 78%, V 22%; stretches V–O"}, {"frequency_cm-1": 711, "symmetry": "Au", "allowed_in": "infrared", "gruneisen_parameter": 0.37, "slope_cm-1_per_GPa": 1.6, "kinetic_energy_and_motion": "O 90%; stretches V–O"}], "bulk_modulus_GPa": 164, "percent_change_of_axes_for_1_percent_of_volume": {"a": 0.23, "c": 0.53}}, "structure": {"cell": {"a": 4.929, "c": 14.057}, "sites": [["Cu", "6c", 0, 0, 0.1415], ["V", "6c", 0, 0, 0.3552], ["O", "18f", 0.0078, 0.37, 0.9237]], "relaxed_in": "r²SCAN", "starting_structure": "a calculated one from the Materials Project"}, "ground_state": {"method": "r²SCAN", "program": "dft", "energy_above_hull_meV_per_atom": 0, "magnetic_order": "none"}, "notes_on_the_results": {"notes": ["A separate calculation of its harmonic spectrum, by frozen waves, found no imaginary mode at its own wavevectors."]}, "run_times": {"this_property": ["r²SCAN relaxation in a fixed cell, 5 runs (10 atoms, 432 k-points): from 5 s (1 step) to 24 s (6 steps) on 16 vCPUs (AMD EPYC), summing to 64 s.", "r²SCAN DFPT Γ-point phonons with their ground state, 3 runs (10 atoms, 432 k-points): 4.1 to 6.0 min each on 16 vCPUs, summing to 15 min.", "Together these used 4.3 vCPU-hours."]}}